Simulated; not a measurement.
{"formula": "CeCo4B4", "space_group": "P4_2/nmc", "property": "magnetocrystalline anisotropy and orbital moments", "method": {"name": "r²SCAN with spin–orbit coupling, in the projected form, by second variation, summed by tetrahedra, without the spins' canting", "program": "dft", "known_error": "On 20 ferromagnetic metals in our tests, given their measured structures and orders, it had the measured easy direction for 16 and the anisotropy constant within a factor of two for 10, but another order can reverse its sign. r²SCAN has no unique form for spins that can tilt. On 60 random magnets with small cells, in the DFT code but with smearing, older PAW data and coarser k-meshes, the spin–orbit part in its multicollinear form, which we trust less, differed from the projected form's by a median of 21%, and had the other sign for 6."}, "notes": ["In the calculated order, spins are parallel out to 2.48 Å, and opposed in 1/3 of the Co–Co pairs at 2.57 Å and in half at 3.00 Å. The real crystal's pattern can be another.", "The anisotropy is for 0 K, and includes the dipolar energy. We haven't tested the orbital moments against measurements.", "The remaining notes are on the crystal's structure and ground state.", "r²SCAN leaves the 4f electron of trivalent Ce at the Fermi level, which can make an insulator a metal. A partly filled 4f shell has several states in r²SCAN, and a calculation can end in one that is up to 0.1 eV per atom above the lowest. r²SCAN puts the magnetic metals Cr, Fe and Co too low in energy beside many of their compounds, so one that has been made can seem unstable, most of all where that element is among its competing phases.", "r²SCAN can give a metal moments that are too large, or that the real one lacks, and can choose the wrong order."], "caution": "The crystal's structure or ground state is in some doubt; see the notes after the results.", "structure": {"origin_choice": 2, "cell": {"a": 5.043, "c": 6.986}, "sites": [["Ce", "2a", 0.75, 0.25, 0.75], ["Co", "8g", 0.25, 0.5042, 0.6158], ["B", "8g", 0.25, 0.0768, 0.9097]], "relaxed_in": "r²SCAN", "starting_structure": "a measured one from the Crystallography Open Database"}, "values": {"anisotropy_constant_MJ_per_m3": -0.11, "anisotropy_energy_meV_per_magnetic_atom": -0.015, "easy_plane_at_right_angles_to": "c", "direction_is_clear_of_the_k_point_error": true, "orbital_moments_μB": {"spins along c": {"Co": 0.027}, "spins along a": {"Co": 0.03}}}, "ground_state": {"method": "r²SCAN", "program": "dft", "energy_above_hull_meV_per_atom": 5, "magnetic_order": "antiferromagnetic"}, "notes_on_the_results": {"notes": ["Spin–orbit coupling is added to the collinear state by second variation. In r²SCAN the spin moments within atomic spheres are Co ±0.84 μB.", "The spins lie in the plane at right angles to c. Along c they cost 0.0151 meV per magnetic atom more, so K = −0.109 MJ/m³, to within about 0.005 from the k-points and how they are summed.", "In meV per magnetic atom, the energy along a less that along c is made of −0.0181 from spin–orbit coupling in second variation with smearing, +0.0009 from removing the smearing and +0.0021 from the dipolar fields between the atoms (without a sample's shape). Half the change in each element's spin–orbit energy is Ce −0.0430, Co +0.0265, B −0.0002. That splits what two elements cause together equally between them, and would add up to the first part if second order were exact.", "Orbital moments are means over a site's atoms, projected on orthogonalised (Löwdin) atomic orbitals, in second variation, and positive where parallel to the atom's spin.", "The dipolar part is summed over the spin density of the run without spin–orbit coupling. It leaves out each atom's field on itself, taking an atom to be all the points that lie nearest to it. With touching spheres as the atoms, it would be +0.0018 meV per magnetic atom, in place of +0.0021.", "In its projected form, r²SCAN sees the spin density only along the direction that is being tested, so a tilt of the spins away from that direction has no exchange field. Symmetry lets the spins cant when they lie along some of these directions. The projected form leaves out the energy of that canting, which can exceed the whole anisotropy, and reverse its sign.", "The finest k-mesh has 1,024 points. The directions' energies are summed on it by tetrahedra, which have no smearing but converge more slowly with the k-mesh. The density, the spin and orbital moments and the elements' shares have a Gaussian smearing of 0.1 eV. The PAW data and the cutoff, of 561 eV, are the defaults of the DFT code.", "The remaining notes are on the crystal's structure and ground state.", "In its magnetic order, a distortion shifts atoms by up to 0.03 Å, which is averaged out in the structure that is given."]}, "run_times": {"this_property": ["r²SCAN single point (36 atoms, 128 k-points, spin-polarised): 99 s on 8 vCPUs (Intel Xeon).", "NumPy and SciPy, dipolar sum over the spin density: 38 s on 8 vCPUs (Intel Xeon).", "r²SCAN single point with force-theorem magnetic anisotropy, continued from the converged state, 2 runs (36 atoms, 128 k-points, spin-polarised): 5.3 min and 20 min (1,024-point k-mesh for the non-self-consistent bands) on 8 vCPUs (Intel Xeon).", "Together these used 3.6 vCPU-hours."]}}